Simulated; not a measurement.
{"formula": "NdMg2Ag", "space_group": "Fm-3m", "property": "plasma frequency and Fermi velocity", "method": {"name": "r²SCAN", "program": "Our DFT code and BoltzTraP2 26.3.1", "known_error": "In our tests on 28 metals, its plasma frequencies missed the measured ones by 13% in the median and were mostly too high, most of all in the magnets Fe and FeSn, at 1.7 and 2.6 times the measured."}, "notes": ["BoltzTraP2 interpolated the bands from 195 irreducible k-points. The sums over the Fermi surface are at 300 K, without spin–orbit coupling. The plasma frequency is Drude's, unscreened. All electrons are taken to have one mean free path λ, which isn't calculated. Correlations that make electrons heavier are left out.", "The remaining notes are on the crystal's structure and ground state.", "A real form can lie above another if it is made at high pressure or temperature. DFT can also misrank two forms, as r²SCAN puts rutile above anatase, and hcp Co above bcc.", "Nd is calculated as trivalent, with its 4f electrons held in the core, so their moment and levels are left out. Its PAW file is pslibrary's, regenerated with an added f projector that was set by agreement with VASP."], "caution": "The crystal's structure or ground state is in some doubt; see the notes after the results.", "structure": {"cell": {"a": 7.133}, "sites": [["Nd", "4a", 0, 0, 0], ["Mg", "8c", 0.25, 0.25, 0.25], ["Ag", "4b", 0.5, 0.5, 0.5]], "relaxed_in": "r²SCAN", "starting_structure": "a calculated one from the Materials Project"}, "values": {"plasma_frequency_eV": 2.68, "rms_fermi_velocity_1e5_m_per_s": 4.01, "resistivity_times_mean_free_path_1e-16_ohm_m2": 30.3}, "ground_state": {"method": "r²SCAN", "program": "our DFT code", "energy_above_hull_meV_per_atom": 123, "magnetic_order_without_4f_moments": "none"}, "notes_on_the_results": {"notes": ["On their own k-mesh, these sums have 0.39 states per eV and atom at the Fermi level.", "The remaining notes are on the crystal's structure and ground state.", "The crystal lies 123 meV per atom above another structure of this formula, one from Alexandria in space group Cmcm."]}, "run_times": {"this_property": ["Our DFT code, r²SCAN single point with band energies, 5 runs (4 atoms, 8×8×8 k-mesh): from 6 s (bands at 35 k-points) to 12 s (bands at 320 k-points) on 4 vCPUs (AMD EPYC), summing to 42 s.", "BoltzTraP2, band interpolation and Boltzmann transport, 3 runs (4 atoms, 4 bands): from 5 s (195 irreducible k-points) to 6 s (84 irreducible k-points) on 4 vCPUs (Intel Xeon), summing to 17 s.", "Together these used 3.9 vCPU-minutes."]}}